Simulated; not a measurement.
{"pair": "Na–Mn", "atomic_numbers": [11, 25], "series": ["Short-range repulsion between Na and another atom", "Short-range repulsion between Mn and another atom"], "about": "The energy of two neutral atoms as they're pushed together, over that of the separate atoms in the same method. It sets how an ion scatters and slows in plasma etching, sputtering and implantation. Each value is that of the lowest electronic state found with the nuclei at rest. A real collision can be too fast to stay in that state, and can eject electrons, and in a solid the neighbours change the last few eV.", "method": "All-electron calculations in PySCF, spin-unrestricted, with scalar relativity (spin-free X2C), Gaussian nuclei, density fitting and no spin–orbit coupling. The basis is Dyall's uncontracted all-electron triple-zeta one, to which we added even-tempered diffuse functions, and d and f functions in its gaps. It has no counterpoise correction. Of the functionals, r²SCAN is the main one, and only ωB97M-V has a term for dispersion.", "search": "At each distance r²SCAN searched the spins and the numbers of filled σ, π, δ and φ orbitals, in the like double-zeta basis, with real orbitals and the symmetry C2v. It moved one electron at a time, tried the neighbouring distances' configurations and orbitals, and tried opposite spins on the two atoms. The other methods ranked up to twelve of its configurations within 2 eV of its lowest, in that basis. Its own lowest few and each of theirs were then run in the triple-zeta basis, where each method gives its lowest. They all start from r²SCAN's orbitals, so they can miss a state that it puts higher or lacks, as where Hartree–Fock would part the two spins further, or slide into another of the same symmetry. No solution's stability was tested, so one may be a saddle point, and too high. For each free atom, up to eight within 2 eV were run in every method. A d-block atom was also run from every high-spin filling of its s and d orbitals, and of their hybrids. Under about 100 eV, Hartree–Fock then made a like search of its own for the pair, and gives the lower of its two results. MP2 and CCSD(T) weren't run on that search's states.", "correlated_methods": "CCSD(T) is unrestricted MP2 in the triple-zeta basis, plus the difference between CCSD(T) and MP2 in the double-zeta one, without its highest empty orbitals. For the pair it's the lowest over the configurations that are lowest in r²SCAN, ωB97M-V or MP2. A run with an amplitude over 0.6 has broken down, and isn't counted, for the pair or for an atom. CCSD(T) also needs the same Hartree–Fock determinant in both bases. So under 100 eV it isn't given where a jump in the difference between their MP2 correlation energies suggests otherwise, as at about 0.2% of points. MP2 and CCSD(T) correlate all 36 electrons.", "formulas": "ZBL, Kr–C and Molière aren't calculations of this pair. They're the general screened Coulomb formulas that simulators of sputtering and implantation use, with the last two on Firsov's screening length, as in SDTrimSP's manual (Mutzke et al., report IPP 2019-02).", "numerical_checks": "A sample of 89 pairs was searched again, about twice as widely. Atoms with open d shells are the hardest to search, and there is one such atom in 39 of those pairs, and two in 14. Of the sample's 1845 distances, the second search was over 0.05 eV lower at 5 (at worst by 0.08 eV, for Mg–La at 2.2 Å, or 4% of its energy of 2.11 eV), and the first at 4 (at worst by 0.12 eV, for Br–Zr at 2 Å, or 7.1% of its energy of -1.67 eV). At 24 test geometries of 12 pairs, a much finer grid, exact integrals on the same density, and dropping fewer nearly dependent functions each moved r²SCAN's repulsion by at most 0.004 eV, and at most 0.7%.", "lab_check": "This sort of pair hasn't been checked against measurements, which we have only for pairs of noble gases. Pairs of noble gases missed our check against 26 curves of 14 pairs, which were fitted to the scattering of fast beams between 1954 and 1974, and mostly come from one review (Leonas, Sov. Phys. Usp. 15, 266 (1973)). At the middles of those curves, from 0.4 to 78 eV, r²SCAN's closest approach is off by a mean 5.4% (the mark was 5%, the signed mean is +3.7% and the worst 13%), CCSD(T)'s by 5.4% and the ZBL formula's by 9.7%. In its changes between pairs, of a mean 0.61 Å, r²SCAN is off by 21% (the mark was a third), with the right sign in 219 of the 222 over 0.1 Å.", "doubts": ["Some of these results are doubtful; see the notes after them."], "free_atoms_in_r²SCAN": {"Na": {"spin": 1, "highest_filled_level_eV": -3.11}, "Mn": {"spin": 5, "highest_filled_level_eV": -4.55}}, "energies_eV": [{"distance_Å": 0.15, "r²SCAN": 9538.4, "LDA": 9525.5, "PBE0": 9537.3, "ωB97M-V": 9541.0, "Hartree–Fock": 9546.7, "MP2": 9540.1, "CCSD(T)": 9540.8, "ZBL": 9422.8, "Kr–C": 9626.6, "Molière": 9229.5}, {"distance_Å": 0.2, "r²SCAN": 5429.6, "LDA": 5418.8, "PBE0": 5428.4, "ωB97M-V": 5431.3, "Hartree–Fock": 5434.6, "MP2": 5429.5, "CCSD(T)": 5430.1, "ZBL": 5450.8, "Kr–C": 5626.8, "Molière": 5426.4}, {"distance_Å": 0.25, "r²SCAN": 3405.3, "LDA": 3395.5, "PBE0": 3404.1, "ωB97M-V": 3406.8, "Hartree–Fock": 3409.4, "MP2": 3404.9, "CCSD(T)": 3405.4, "ZBL": 3422.4, "Kr–C": 3585.1, "Molière": 3502.5}, {"distance_Å": 0.3, "r²SCAN": 2305.8, "LDA": 2296.8, "PBE0": 2304.6, "ωB97M-V": 2306.9, "Hartree–Fock": 2310.1, "MP2": 2305.6, "CCSD(T)": 2306.1, "ZBL": 2270.1, "Kr–C": 2415.3, "Molière": 2409.6}, {"distance_Å": 0.35, "r²SCAN": 1597.0, "LDA": 1589.1, "PBE0": 1596.0, "ωB97M-V": 1598.0, "Hartree–Fock": 1602.6, "MP2": 1597.0, "CCSD(T)": 1597.9, "ZBL": 1567.9, "Kr–C": 1692.3, "Molière": 1735.1}, {"distance_Å": 0.4, "r²SCAN": 1101.6, "LDA": 1095.1, "PBE0": 1100.7, "ωB97M-V": 1102.4, "Hartree–Fock": 1105.7, "MP2": 1101.3, "CCSD(T)": 1101.9, "ZBL": 1117.7, "Kr–C": 1221.0, "Molière": 1292.0}, {"distance_Å": 0.45, "r²SCAN": 776.7, "LDA": 771.1, "PBE0": 776.0, "ωB97M-V": 777.3, "Hartree–Fock": 780.4, "MP2": 776.4, "CCSD(T)": 776.9, "ZBL": 817.4, "Kr–C": 901.7, "Molière": 986.4}, {"distance_Å": 0.5, "r²SCAN": 561.9, "LDA": 556.9, "PBE0": 561.5, "ωB97M-V": 562.5, "Hartree–Fock": 565.8, "MP2": 561.8, "CCSD(T)": 562.4, "ZBL": 610.5, "Kr–C": 678.6, "Molière": 767.5}, {"distance_Å": 0.6, "r²SCAN": 318.2, "LDA": 313.7, "PBE0": 318.0, "ωB97M-V": 318.6, "Hartree–Fock": 323.1, "MP2": 318.5, "CCSD(T)": 319.1, "ZBL": 358.1, "Kr–C": 402.3, "Molière": 483.8}, {"distance_Å": 0.7, "r²SCAN": 197.4, "LDA": 193.2, "PBE0": 197.3, "ωB97M-V": 197.8, "Hartree–Fock": 203.8, "MP2": 197.7, "CCSD(T)": 198.6, "ZBL": 221.1, "Kr–C": 250.3, "Molière": 316.4}, {"distance_Å": 0.8, "r²SCAN": 129.1, "LDA": 125.3, "PBE0": 129.2, "ωB97M-V": 129.6, "Hartree–Fock": 136.3, "MP2": 129.5, "CCSD(T)": 130.5, "ZBL": 141.9, "Kr–C": 161.7, "Molière": 212.2}, {"distance_Å": 0.9, "r²SCAN": 84.83, "LDA": 81.42, "PBE0": 85.04, "ωB97M-V": 85.46, "Hartree–Fock": 91.57, "MP2": 85.4, "CCSD(T)": 86.14, "ZBL": 93.76, "Kr–C": 107.6, "Molière": 144.8}, {"distance_Å": 1.0, "r²SCAN": 55.27, "LDA": 52.3, "PBE0": 55.51, "ωB97M-V": 55.9, "Hartree–Fock": 60.78, "MP2": 55.76, "CCSD(T)": 56.34, "ZBL": 63.44, "Kr–C": 73.28, "Molière": 100.1}, {"distance_Å": 1.1, "r²SCAN": 36.07, "LDA": 33.75, "PBE0": 36.45, "ωB97M-V": 36.58, "Hartree–Fock": 40.73, "MP2": 36.85, "CCSD(T)": 37.14, "ZBL": 43.78, "Kr–C": 50.85, "Molière": 69.95}, {"distance_Å": 1.2, "r²SCAN": 23.76, "LDA": 21.93, "PBE0": 24.17, "ωB97M-V": 24.31, "Hartree–Fock": 27.4, "MP2": 24.62, "CCSD(T)": 24.74, "ZBL": 30.72, "Kr–C": 35.83, "Molière": 49.29}, {"distance_Å": 1.3, "r²SCAN": 15.92, "LDA": 14.4, "PBE0": 16.34, "ωB97M-V": 16.47, "Hartree–Fock": 18.81, "MP2": 16.75, "CCSD(T)": 16.82, "ZBL": 21.88, "Kr–C": 25.54, "Molière": 34.98}, {"distance_Å": 1.4, "r²SCAN": 10.93, "LDA": 9.592, "PBE0": 11.23, "ωB97M-V": 11.36, "Hartree–Fock": 13.39, "MP2": 11.58, "CCSD(T)": 11.68, "ZBL": 15.8, "Kr–C": 18.39, "Molière": 24.97}, {"distance_Å": 1.5, "r²SCAN": 7.6, "LDA": 6.442, "PBE0": 7.913, "ωB97M-V": 8.021, "Hartree–Fock": 9.869, "MP2": 8.649, "CCSD(T)": 8.689, "ZBL": 11.55, "Kr–C": 13.35, "Molière": 17.92}, {"distance_Å": 1.6, "r²SCAN": 5.406, "LDA": 4.389, "PBE0": 5.723, "ωB97M-V": 5.823, "Hartree–Fock": 7.507, "MP2": 6.554, "CCSD(T)": 6.447, "ZBL": 8.541, "Kr–C": 9.751, "Molière": 12.92}, {"distance_Å": 1.8, "r²SCAN": 2.859, "LDA": 2.023, "PBE0": 3.173, "ωB97M-V": 3.28, "Hartree–Fock": 4.652, "MP2": 4.055, "CCSD(T)": 3.845, "ZBL": 4.819, "Kr–C": 5.285, "Molière": 6.787}, {"distance_Å": 2.0, "r²SCAN": 1.522, "LDA": 0.794, "PBE0": 1.836, "ωB97M-V": 1.973, "Hartree–Fock": 2.947, "MP2": 2.396, "CCSD(T)": 2.33, "ZBL": 2.821, "Kr–C": 2.911, "Molière": 3.611}, {"distance_Å": 2.2, "r²SCAN": 0.778, "LDA": 0.134, "PBE0": 1.093, "ωB97M-V": 1.272, "Hartree–Fock": 1.828, "MP2": 1.343, "CCSD(T)": 1.274, "ZBL": 1.704, "Kr–C": 1.622, "Molière": 1.941}, {"distance_Å": 2.4, "r²SCAN": 0.38, "LDA": -0.269, "PBE0": 0.533, "ωB97M-V": 0.629, "Hartree–Fock": 1.081, "MP2": 0.683, "CCSD(T)": 0.607, "ZBL": 1.057, "Kr–C": 0.913, "Molière": 1.052}, {"distance_Å": 2.6, "r²SCAN": 0.041, "LDA": -0.306, "PBE0": 0.116, "ωB97M-V": 0.232, "Hartree–Fock": 0.599, "MP2": 0.292, "CCSD(T)": 0.207, "ZBL": 0.67, "Kr–C": 0.517, "Molière": 0.574}, {"distance_Å": 2.8, "r²SCAN": -0.198, "LDA": -0.321, "PBE0": -0.117, "ωB97M-V": 0.016, "Hartree–Fock": 0.302, "MP2": 0.081, "CCSD(T)": -0.015, "ZBL": 0.432, "Kr–C": 0.295, "Molière": 0.315}], "closest_approach": {"about": "The turning point of a head-on collision with that energy in the centre-of-mass frame, by interpolating each method's energies.", "values": [{"energy_eV": 1, "distance_Å": {"r²SCAN": 2.126, "LDA": 1.956, "PBE0": 2.23, "ωB97M-V": 2.278, "Hartree–Fock": 2.428, "MP2": 2.292, "CCSD(T)": 2.271, "ZBL": 2.424, "Kr–C": 2.368, "Molière": 2.417}, "formulas'_errors_in_%_of_r²SCAN's_distance": {"ZBL": 14.0, "Kr–C": 11.4, "Molière": 13.7}, "of_the_methods_but_Hartree–Fock": {"spread_in_%_of_r²SCAN's_distance": 15.8, "against_ZBL": "all stop the atoms closer together"}}, {"energy_eV": 3, "distance_Å": {"r²SCAN": 1.785, "LDA": 1.7, "PBE0": 1.82, "ωB97M-V": 1.833, "Hartree–Fock": 1.992, "MP2": 1.917, "CCSD(T)": 1.901, "ZBL": 1.976, "Kr–C": 1.99, "Molière": 2.059}, "formulas'_errors_in_%_of_r²SCAN's_distance": {"ZBL": 10.7, "Kr–C": 11.5, "Molière": 15.4}, "of_the_methods_but_Hartree–Fock": {"spread_in_%_of_r²SCAN's_distance": 12.1, "against_ZBL": "all stop the atoms closer together"}}, {"energy_eV": 10, "distance_Å": {"r²SCAN": 1.424, "LDA": 1.39, "PBE0": 1.432, "ωB97M-V": 1.436, "Hartree–Fock": 1.495, "MP2": 1.449, "CCSD(T)": 1.451, "ZBL": 1.547, "Kr–C": 1.592, "Molière": 1.679}, "formulas'_errors_in_%_of_r²SCAN's_distance": {"ZBL": 8.6, "Kr–C": 11.8, "Molière": 17.9}, "of_the_methods_but_Hartree–Fock": {"spread_in_%_of_r²SCAN's_distance": 4.3, "against_ZBL": "all stop the atoms closer together"}}, {"energy_eV": 30, "distance_Å": {"r²SCAN": 1.144, "LDA": 1.127, "PBE0": 1.147, "ωB97M-V": 1.148, "Hartree–Fock": 1.177, "MP2": 1.151, "CCSD(T)": 1.152, "ZBL": 1.207, "Kr–C": 1.252, "Molière": 1.345}, "formulas'_errors_in_%_of_r²SCAN's_distance": {"ZBL": 5.5, "Kr–C": 9.5, "Molière": 17.6}, "of_the_methods_but_Hartree–Fock": {"spread_in_%_of_r²SCAN's_distance": 2.2, "against_ZBL": "all stop the atoms closer together"}}, {"energy_eV": 100, "distance_Å": {"r²SCAN": 0.861, "LDA": 0.852, "PBE0": 0.861, "ωB97M-V": 0.862, "Hartree–Fock": 0.878, "MP2": 0.862, "CCSD(T)": 0.864, "ZBL": 0.884, "Kr–C": 0.919, "Molière": 1.0}, "formulas'_errors_in_%_of_r²SCAN's_distance": {"ZBL": 2.7, "Kr–C": 6.7, "Molière": 16.2}, "of_the_methods_but_Hartree–Fock": {"spread_in_%_of_r²SCAN's_distance": 1.4, "against_ZBL": "all stop the atoms closer together"}}, {"energy_eV": 300, "distance_Å": {"r²SCAN": 0.611, "LDA": 0.609, "PBE0": 0.611, "ωB97M-V": 0.612, "Hartree–Fock": 0.615, "MP2": 0.612, "CCSD(T)": 0.612, "ZBL": 0.636, "Kr–C": 0.661, "Molière": 0.713}, "formulas'_errors_in_%_of_r²SCAN's_distance": {"ZBL": 3.9, "Kr–C": 8.1, "Molière": 16.6}, "of_the_methods_but_Hartree–Fock": {"spread_in_%_of_r²SCAN's_distance": 0.6, "against_ZBL": "all stop the atoms closer together"}}, {"energy_eV": 1000, "distance_Å": {"r²SCAN": 0.4135, "LDA": 0.4127, "PBE0": 0.4134, "ωB97M-V": 0.4136, "Hartree–Fock": 0.4141, "MP2": 0.4135, "CCSD(T)": 0.4136, "ZBL": 0.4174, "Kr–C": 0.4325, "Molière": 0.4474}, "formulas'_errors_in_%_of_r²SCAN's_distance": {"ZBL": 0.9, "Kr–C": 4.6, "Molière": 8.2}, "of_the_methods_but_Hartree–Fock": {"spread_in_%_of_r²SCAN's_distance": 0.2, "against_ZBL": "all stop the atoms closer together"}}, {"energy_eV": 3000, "distance_Å": {"r²SCAN": 0.2655, "LDA": 0.2651, "PBE0": 0.2655, "ωB97M-V": 0.2656, "Hartree–Fock": 0.2657, "MP2": 0.2655, "CCSD(T)": 0.2655, "ZBL": 0.2654, "Kr–C": 0.2718, "Molière": 0.2698}, "formulas'_errors_in_%_of_r²SCAN's_distance": {"ZBL": 0.0, "Kr–C": 2.4, "Molière": 1.6}, "of_the_methods_but_Hartree–Fock": {"spread_in_%_of_r²SCAN's_distance": 0.2, "against_ZBL": "they disagree on the sign"}}]}, "momentum_transfer_cross_section": {"about": "The classical scattering integral of 1 − cos θ over the impact area, at that energy in the centre-of-mass frame, by our own quadrature. A calculated curve counts only where it's positive, so the pair's attraction is left out. The nuclear stopping is the energy that the moving atom loses to one at rest, integrated over the impact area, and so is that area times half its loss in a head-on collision. It's for the elements' mean masses, and leaves out electronic stopping.", "values": [{"energy_eV": 100, "area_Å²": {"r²SCAN": 2.8, "LDA": 2.75, "PBE0": 2.81, "ωB97M-V": 2.81, "Hartree–Fock": 2.92, "MP2": 2.81, "CCSD(T)": 2.82, "ZBL": 3.0, "Kr–C": 3.24, "Molière": 3.82}, "formulas'_errors_in_%_of_r²SCAN's_area": {"ZBL": 6.9, "Kr–C": 15.6, "Molière": 36.2}, "nuclear_stopping": {"Na on Mn": {"energy_in_the_laboratory_eV": 142, "eV_Å²": {"r²SCAN": 165.0, "ZBL": 177.0}}, "Mn on Na": {"energy_in_the_laboratory_eV": 339, "eV_Å²": {"r²SCAN": 395.0, "ZBL": 423.0}}}}, {"energy_eV": 300, "area_Å²": {"r²SCAN": 1.51, "LDA": 1.5, "PBE0": 1.51, "ωB97M-V": 1.52, "Hartree–Fock": 1.55, "MP2": 1.51, "CCSD(T)": 1.52, "ZBL": 1.61, "Kr–C": 1.74, "Molière": 2.06}, "formulas'_errors_in_%_of_r²SCAN's_area": {"ZBL": 6.4, "Kr–C": 15.1, "Molière": 36.1}, "nuclear_stopping": {"Na on Mn": {"energy_in_the_laboratory_eV": 426, "eV_Å²": {"r²SCAN": 268.0, "ZBL": 285.0}}, "Mn on Na": {"energy_in_the_laboratory_eV": 1017, "eV_Å²": {"r²SCAN": 641.0, "ZBL": 682.0}}}}, {"energy_eV": 1000, "area_Å²": {"r²SCAN": 0.697, "LDA": 0.694, "PBE0": 0.697, "ωB97M-V": 0.698, "Hartree–Fock": 0.7, "MP2": 0.697, "CCSD(T)": 0.698, "ZBL": 0.733, "Kr–C": 0.791, "Molière": 0.885}, "formulas'_errors_in_%_of_r²SCAN's_area": {"ZBL": 5.1, "Kr–C": 13.4, "Molière": 26.9}, "nuclear_stopping": {"Na on Mn": {"energy_in_the_laboratory_eV": 1418, "eV_Å²": {"r²SCAN": 412.0, "ZBL": 433.0}}, "Mn on Na": {"energy_in_the_laboratory_eV": 3390, "eV_Å²": {"r²SCAN": 983.0, "ZBL": 1030.0}}}}, {"energy_eV": 3000, "area_Å²": {"r²SCAN": 0.319, "LDA": 0.318, "PBE0": 0.319, "ωB97M-V": 0.319, "Hartree–Fock": 0.319, "MP2": 0.319, "CCSD(T)": 0.319, "ZBL": 0.318, "Kr–C": 0.338, "Molière": 0.347}, "formulas'_errors_in_%_of_r²SCAN's_area": {"ZBL": -0.4, "Kr–C": 5.9, "Molière": 9.0}, "nuclear_stopping": {"Na on Mn": {"energy_in_the_laboratory_eV": 4255, "eV_Å²": {"r²SCAN": 564.0, "ZBL": 562.0}}, "Mn on Na": {"energy_in_the_laboratory_eV": 10169, "eV_Å²": {"r²SCAN": 1350.0, "ZBL": 1340.0}}}}]}, "electronic_states": {"about": "In r²SCAN. The screening is the energy as a share of the bare nuclei's repulsion. The spin is the excess of electrons with one spin over those with the other, or 2S. Where S² is well over S(S + 1), the determinant mixes several spin states, and its spin needn't be the true ground state's. Other methods' spins are given where their lowest configuration's differs. A dipole is positive if the second atom's end is. The next configuration's energy is over the lowest's, and is given only where one that was run lies within 1 eV. It has to differ in its numbers of σ, π, δ or φ electrons, or of doubly filled orbitals.", "values": [{"distance_Å": 0.15, "screening": 0.361, "electrons": "17 σ, 15 π, 4 δ", "spin": 2, "S²": 2.02, "highest_filled_level_eV": -5.42, "dipole_D": -0.08, "next_configuration_eV": 0.54, "starts_tried": 10}, {"distance_Å": 0.2, "screening": 0.274, "electrons": "17 σ, 15 π, 4 δ", "spin": 2, "S²": 2.01, "highest_filled_level_eV": -5.3, "dipole_D": 0.57, "starts_tried": 11}, {"distance_Å": 0.25, "screening": 0.215, "electrons": "17 σ, 15 π, 4 δ", "spin": 2, "S²": 2.01, "highest_filled_level_eV": -5.58, "dipole_D": 0.88, "next_configuration_eV": 0.94, "starts_tried": 10}, {"distance_Å": 0.3, "screening": 0.175, "electrons": "17 σ, 15 π, 4 δ", "spin": 2, "S²": 2.01, "highest_filled_level_eV": -5.49, "dipole_D": 0.81, "spin_in_other_methods": {"LDA": 0, "ωB97M-V": 0, "MP2": 0, "CCSD(T)": 0}, "next_configuration_eV": 0.07, "starts_tried": 9}, {"distance_Å": 0.35, "screening": 0.141, "electrons": "18 σ, 14 π, 4 δ", "spin": 2, "S²": 2.04, "highest_filled_level_eV": -5.21, "dipole_D": 3.07, "starts_tried": 13}, {"distance_Å": 0.4, "screening": 0.111, "electrons": "18 σ, 14 π, 4 δ", "spin": 2, "S²": 2.05, "highest_filled_level_eV": -5.49, "dipole_D": 2.89, "starts_tried": 14}, {"distance_Å": 0.45, "screening": 0.0883, "electrons": "18 σ, 14 π, 4 δ", "spin": 2, "S²": 2.07, "highest_filled_level_eV": -5.69, "dipole_D": 2.29, "starts_tried": 13}, {"distance_Å": 0.5, "screening": 0.071, "electrons": "18 σ, 14 π, 4 δ", "spin": 2, "S²": 2.08, "highest_filled_level_eV": -5.53, "dipole_D": 1.68, "starts_tried": 13}, {"distance_Å": 0.6, "screening": 0.0482, "electrons": "18 σ, 14 π, 4 δ", "spin": 2, "S²": 2.05, "highest_filled_level_eV": -5.29, "dipole_D": 0.59, "next_configuration_eV": 0.78, "starts_tried": 14}, {"distance_Å": 0.7, "screening": 0.0349, "electrons": "18 σ, 14 π, 4 δ", "spin": 2, "S²": 2.01, "highest_filled_level_eV": -5.07, "dipole_D": -0.22, "next_configuration_eV": 0.74, "starts_tried": 15}, {"distance_Å": 0.8, "screening": 0.0261, "electrons": "18 σ, 14 π, 4 δ", "spin": 2, "S²": 2.01, "highest_filled_level_eV": -5.0, "dipole_D": -1.19, "starts_tried": 17}, {"distance_Å": 0.9, "screening": 0.0193, "electrons": "18 σ, 14 π, 4 δ", "spin": 2, "S²": 2.02, "highest_filled_level_eV": -3.64, "dipole_D": -1.94, "starts_tried": 18}, {"distance_Å": 1.0, "screening": 0.014, "electrons": "18 σ, 14 π, 4 δ", "spin": 2, "S²": 2.02, "highest_filled_level_eV": -2.4, "dipole_D": -2.08, "next_configuration_eV": 0.26, "starts_tried": 20}, {"distance_Å": 1.1, "screening": 0.01, "electrons": "18 σ, 15 π, 3 δ", "spin": 2, "S²": 2.17, "highest_filled_level_eV": -2.21, "dipole_D": -2.61, "spin_in_other_methods": {"Hartree–Fock": 4}, "next_configuration_eV": 0.27, "starts_tried": 21}, {"distance_Å": 1.2, "screening": 0.0072, "electrons": "19 σ, 14 π, 3 δ", "spin": 4, "S²": 6.04, "highest_filled_level_eV": -2.98, "dipole_D": -3.18, "spin_in_other_methods": {"LDA": 2, "ωB97M-V": 2, "Hartree–Fock": 6}, "next_configuration_eV": 0.13, "starts_tried": 24}, {"distance_Å": 1.3, "screening": 0.00523, "electrons": "19 σ, 14 π, 3 δ", "spin": 4, "S²": 6.06, "highest_filled_level_eV": -2.87, "dipole_D": -3.33, "spin_in_other_methods": {"LDA": 2, "ωB97M-V": 2, "Hartree–Fock": 6}, "next_configuration_eV": 0.22, "starts_tried": 19}, {"distance_Å": 1.4, "screening": 0.00387, "electrons": "19 σ, 15 π, 2 δ", "spin": 4, "S²": 6.21, "highest_filled_level_eV": -2.83, "dipole_D": -2.99, "spin_in_other_methods": {"Hartree–Fock": 6}, "next_configuration_eV": 0.09, "starts_tried": 19}, {"distance_Å": 1.5, "screening": 0.00288, "electrons": "19 σ, 15 π, 2 δ", "spin": 4, "S²": 6.25, "highest_filled_level_eV": -2.84, "dipole_D": -2.66, "spin_in_other_methods": {"Hartree–Fock": 6}, "next_configuration_eV": 0.3, "starts_tried": 20}, {"distance_Å": 1.6, "screening": 0.00218, "electrons": "19 σ, 15 π, 2 δ", "spin": 4, "S²": 6.28, "highest_filled_level_eV": -2.82, "dipole_D": -2.46, "spin_in_other_methods": {"Hartree–Fock": 6}, "next_configuration_eV": 0.44, "starts_tried": 17}, {"distance_Å": 1.8, "screening": 0.0013, "electrons": "19 σ, 15 π, 2 δ", "spin": 4, "S²": 6.34, "highest_filled_level_eV": -2.66, "dipole_D": -2.35, "spin_in_other_methods": {"Hartree–Fock": 6, "MP2": 6}, "next_configuration_eV": 0.54, "starts_tried": 17}, {"distance_Å": 2.0, "screening": 0.000768, "electrons": "19 σ, 15 π, 2 δ", "spin": 4, "S²": 6.4, "highest_filled_level_eV": -2.47, "dipole_D": -2.44, "spin_in_other_methods": {"Hartree–Fock": 6, "MP2": 6, "CCSD(T)": 6}, "next_configuration_eV": 0.4, "starts_tried": 18}, {"distance_Å": 2.2, "screening": 0.000432, "electrons": "19 σ, 15 π, 2 δ", "spin": 4, "S²": 6.48, "highest_filled_level_eV": -2.29, "dipole_D": -2.59, "spin_in_other_methods": {"Hartree–Fock": 6, "MP2": 6, "CCSD(T)": 6}, "next_configuration_eV": 0.23, "starts_tried": 22}, {"distance_Å": 2.4, "screening": 0.00023, "electrons": "19 σ, 15 π, 2 δ", "spin": 4, "S²": 6.55, "highest_filled_level_eV": -2.14, "dipole_D": -2.76, "spin_in_other_methods": {"PBE0": 6, "ωB97M-V": 6, "Hartree–Fock": 6, "MP2": 6, "CCSD(T)": 6}, "next_configuration_eV": 0.04, "starts_tried": 21}, {"distance_Å": 2.6, "screening": 2.67e-05, "electrons": "20 σ, 14 π, 2 δ", "spin": 6, "S²": 12.02, "highest_filled_level_eV": -2.98, "dipole_D": -1.23, "spin_in_other_methods": {"LDA": 4}, "next_configuration_eV": 0.16, "starts_tried": 20}, {"distance_Å": 2.8, "screening": -0.00014, "electrons": "20 σ, 14 π, 2 δ", "spin": 6, "S²": 12.02, "highest_filled_level_eV": -3.01, "dipole_D": -1.33, "next_configuration_eV": 0.35, "starts_tried": 20}]}, "convergence_with_the_basis": [{"distance_Å": 0.25, "r²SCAN_eV": {"double_zeta": 3447.5, "triple_zeta": 3405.3, "quadruple_zeta": 3403.6}, "triple_over_quadruple_in_%": 0.1}, {"distance_Å": 0.6, "r²SCAN_eV": {"double_zeta": 323.7, "triple_zeta": 318.2, "quadruple_zeta": 317.6}, "triple_over_quadruple_in_%": 0.2}, {"distance_Å": 1.1, "r²SCAN_eV": {"double_zeta": 36.35, "triple_zeta": 36.07, "quadruple_zeta": 36.03}, "triple_over_quadruple_in_%": 0.1}, {"distance_Å": 1.8, "r²SCAN_eV": {"double_zeta": 2.873, "triple_zeta": 2.859, "quadruple_zeta": 2.847}, "triple_over_quadruple_in_%": 0.4}], "against_VASP": {"about": "How close VASP's PAW files can come. These are other runs than those above: r²SCAN without spin and with Fermi smearing of 0.3 eV, for the pair and its atoms, so that both codes treat spin and occupations alike. The values are free energies. VASP had its PBE-made files, a cubic box of 11 Å and the stated cutoff. Its error is against PySCF with all electrons, and includes those of its frozen cores, its overlapping spheres, its cutoff and its box, and that of PySCF's basis. The box's reached 3.5% in tests with Cs, at 3 eV. VASP's error is given as a percentage only where the all-electron repulsion is over 3 eV. A null is a run that didn't converge or finish, as VASP's may not where its spheres overlap far.", "values": [{"distance_Å": 0.7, "all_electrons_eV": 192.9, "VASP_eV": {"Na and Mn at 400 eV": -14.69, "Na_pv and Mn_pv at 400 eV": 172.1, "Na_sv_GW and Mn_sv_GW at 900 eV": 342.2}, "error_in_%": {"Na and Mn at 400 eV": -107.6, "Na_pv and Mn_pv at 400 eV": -10.8, "Na_sv_GW and Mn_sv_GW at 900 eV": 77.4}}, {"distance_Å": 0.8, "all_electrons_eV": 124.9, "VASP_eV": {"Na and Mn at 400 eV": -13.08, "Na_pv and Mn_pv at 400 eV": 89.88, "Na_sv_GW and Mn_sv_GW at 900 eV": 191.2}, "error_in_%": {"Na and Mn at 400 eV": -110.5, "Na_pv and Mn_pv at 400 eV": -28.0, "Na_sv_GW and Mn_sv_GW at 900 eV": 53.1}}, {"distance_Å": 0.9, "all_electrons_eV": 80.98, "VASP_eV": {"Na and Mn at 400 eV": -9.118, "Na_pv and Mn_pv at 400 eV": 47.13, "Na_sv_GW and Mn_sv_GW at 900 eV": 106.2}, "error_in_%": {"Na and Mn at 400 eV": -111.3, "Na_pv and Mn_pv at 400 eV": -41.8, "Na_sv_GW and Mn_sv_GW at 900 eV": 31.1}}, {"distance_Å": 1.0, "all_electrons_eV": 51.45, "VASP_eV": {"Na and Mn at 400 eV": -4.521, "Na_pv and Mn_pv at 400 eV": 26.46, "Na_sv_GW and Mn_sv_GW at 900 eV": 60.11}, "error_in_%": {"Na and Mn at 400 eV": -108.8, "Na_pv and Mn_pv at 400 eV": -48.6, "Na_sv_GW and Mn_sv_GW at 900 eV": 16.8}}, {"distance_Å": 1.1, "all_electrons_eV": 32.16, "VASP_eV": {"Na and Mn at 400 eV": -0.506, "Na_pv and Mn_pv at 400 eV": 16.96, "Na_sv_GW and Mn_sv_GW at 900 eV": 35.19}, "error_in_%": {"Na and Mn at 400 eV": -101.6, "Na_pv and Mn_pv at 400 eV": -47.3, "Na_sv_GW and Mn_sv_GW at 900 eV": 9.4}}, {"distance_Å": 1.2, "all_electrons_eV": 19.94, "VASP_eV": {"Na and Mn at 400 eV": 2.057, "Na_pv and Mn_pv at 400 eV": 12.38, "Na_sv_GW and Mn_sv_GW at 900 eV": 21.23}, "error_in_%": {"Na and Mn at 400 eV": -89.7, "Na_pv and Mn_pv at 400 eV": -37.9, "Na_sv_GW and Mn_sv_GW at 900 eV": 6.4}}, {"distance_Å": 1.3, "all_electrons_eV": 12.36, "VASP_eV": {"Na and Mn at 400 eV": 3.026, "Na_pv and Mn_pv at 400 eV": 9.564, "Na_sv_GW and Mn_sv_GW at 900 eV": 13.09}, "error_in_%": {"Na and Mn at 400 eV": -75.5, "Na_pv and Mn_pv at 400 eV": -22.6, "Na_sv_GW and Mn_sv_GW at 900 eV": 5.8}}, {"distance_Å": 1.4, "all_electrons_eV": 7.72, "VASP_eV": {"Na and Mn at 400 eV": 2.968, "Na_pv and Mn_pv at 400 eV": 7.206, "Na_sv_GW and Mn_sv_GW at 900 eV": 8.252}, "error_in_%": {"Na and Mn at 400 eV": -61.6, "Na_pv and Mn_pv at 400 eV": -6.7, "Na_sv_GW and Mn_sv_GW at 900 eV": 6.9}}, {"distance_Å": 1.5, "all_electrons_eV": 4.871, "VASP_eV": {"Na and Mn at 400 eV": 2.459, "Na_pv and Mn_pv at 400 eV": 5.088, "Na_sv_GW and Mn_sv_GW at 900 eV": 5.301}, "error_in_%": {"Na and Mn at 400 eV": -49.5, "Na_pv and Mn_pv at 400 eV": 4.4, "Na_sv_GW and Mn_sv_GW at 900 eV": 8.8}}, {"distance_Å": 1.6, "all_electrons_eV": 3.084, "VASP_eV": {"Na and Mn at 400 eV": 1.831, "Na_pv and Mn_pv at 400 eV": 3.342, "Na_sv_GW and Mn_sv_GW at 900 eV": 3.397}, "error_in_%": {"Na and Mn at 400 eV": -40.6, "Na_pv and Mn_pv at 400 eV": 8.4, "Na_sv_GW and Mn_sv_GW at 900 eV": 10.2}}, {"distance_Å": 1.8, "all_electrons_eV": 1.071, "VASP_eV": {"Na and Mn at 400 eV": 0.713, "Na_pv and Mn_pv at 400 eV": 1.131, "Na_sv_GW and Mn_sv_GW at 900 eV": 1.204}}, {"distance_Å": 2.0, "all_electrons_eV": -0.041, "VASP_eV": {"Na and Mn at 400 eV": -0.144, "Na_pv and Mn_pv at 400 eV": -0.027, "Na_sv_GW and Mn_sv_GW at 900 eV": 0.021}}]}, "notes_on_the_results": {"doubts": ["At 1.6, 1.8 Å a coupled-cluster amplitude is over 0.25, so one determinant describes the pair poorly, and MP2 and CCSD(T) are less sure there."]}, "run_times": ["a free atom's levels in PySCF, in r²SCAN and then Hartree–Fock, to choose its frozen core, 2 runs (1 atoms): 3 to 7 s each on 16 vCPUs (AMD EPYC).", "all-electron runs of a free atom in PySCF: a search of its configurations in r²SCAN, and then LDA, PBE0, ωB97M-V, Hartree–Fock, MP2 and CCSD(T), 2 runs (1 atoms): 11 to 100 s each on 16 vCPUs (AMD EPYC, Intel Xeon).", "all-electron runs of the pair at each distance in PySCF: a search of its configurations in r²SCAN, and then LDA, PBE0, ωB97M-V, Hartree–Fock, MP2 and CCSD(T) (2 atoms): 9,826 s on 16 vCPUs (Intel Xeon).", "a search of the pair's configurations, in all-electron Hartree–Fock in PySCF (2 atoms): 534 s on 16 vCPUs (AMD EPYC).", "all-electron runs of a free atom in PySCF, from each high-spin filling of its s and d orbitals: r²SCAN, LDA, PBE0, ωB97M-V, Hartree–Fock, MP2 and CCSD(T) (1 atoms): 86 s on 16 vCPUs (AMD EPYC).", "all-electron r²SCAN single points without spin in PySCF, of the pair and its atoms (2 atoms): 108 s on 16 vCPUs (AMD EPYC)."]}